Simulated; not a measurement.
{"series": "abstraction by a radical, as the crystal changes (reaction: GeH₃(g) + H* → GeH₄(g); face: (111); cover of the other sites: H)", "what_changes": "the crystal", "about": "These values are gathered from the members' own records, and the series may have further members that aren't given here. A pair of members is compared in the methods that have both. The methods disagree on it if two put it in opposite orders, each by more than any stated margin, and it's otherwise too close to tell if one is within that margin. Signs are counted likewise. A percentage is null where the mean size is within the margin. Agreement between methods doesn't show that they're right.", "quantities": [{"quantity": "the barrier from the lowest earlier minimum on the surface to the saddle, in eV", "methods_and_checks": ["Plane-wave PAW DFT on slabs in the DFT code, with no zero-point terms. A learned potential proposed the structures, r²SCAN+rVV10 converged them, and any other method is a single point on those. This sort of step missed our check against measurements. Against 3 measured activation energies for an H atom to take hydrogen from silicon or diamond, with zero-point terms added and the lowest of our mechanisms for each, r²SCAN+rVV10 was off by 0.15 eV on average (131% of their mean size), and too low in each. Most of that error is diamond's, as silicon has almost no barrier. RPBE has no dispersion term, so can put a state that dispersion binds, as it does a large adsorbed molecule, far too high. The methods' agreement is therefore also counted without it. A value “on a cluster” is a hybrid's on the slab, corrected to the named method on a cluster that is cut from it, and so isn't independent of that hybrid's."], "members": [{"member": "Ge, at a surface Ge atom", "r²SCAN+rVV10": 0.18, "CCSD(T) on a cluster": 0.29, "HSE06-D3(BJ)": 0.22, "rev-vdW-DF2": 0.15, "RPBE": 0.13, "ωB97M-V on a cluster": 0.33}, {"member": "Si, at a surface Si atom", "note": "Its own record lists a doubt.", "r²SCAN+rVV10": 0.07, "CCSD(T) on a cluster": 0.2, "HSE06-D3(BJ)": 0.1, "rev-vdW-DF2": 0.03, "RPBE": -0.09, "ωB97M-V on a cluster": 0.2}], "agreement": {"margin": 0.03, "all methods but CCSD(T) on a cluster and RPBE and ωB97M-V on a cluster": {"on_each_member's_sign": {"agree": 1, "disagree": 0, "too_close_to_tell": 1}, "on_each_pair's_order": {"agree": 1, "disagree": 0}}, "all methods": {"on_each_member's_sign": {"agree": 1, "disagree": 1}, "on_each_pair's_order": {"agree": 1, "disagree": 0}}, "HSE06-D3(BJ) against r²SCAN+rVV10": {"on_each_member's_sign": {"agree": 2, "disagree": 0}, "on_each_pair's_order": {"agree": 1, "disagree": 0}, "mean_difference": 0.035, "mean_absolute_difference_as_percent_of_the_mean_size": 28.0, "mean_absolute_difference_in_changes_between_members_as_percent_of_their_mean_size": 9.1}, "rev-vdW-DF2 against r²SCAN+rVV10": {"on_each_member's_sign": {"agree": 1, "disagree": 0, "too_close_to_tell": 1}, "on_each_pair's_order": {"agree": 1, "disagree": 0}, "mean_difference": -0.035, "mean_absolute_difference_as_percent_of_the_mean_size": 28.0, "mean_absolute_difference_in_changes_between_members_as_percent_of_their_mean_size": 9.1}, "CCSD(T) on a cluster against r²SCAN+rVV10": {"on_each_member's_sign": {"agree": 2, "disagree": 0}, "on_each_pair's_order": {"agree": 1, "disagree": 0}, "mean_difference": 0.12, "mean_absolute_difference_as_percent_of_the_mean_size": 96.0, "mean_absolute_difference_in_changes_between_members_as_percent_of_their_mean_size": 18.2}, "RPBE against r²SCAN+rVV10": {"on_each_member's_sign": {"agree": 1, "disagree": 1}, "on_each_pair's_order": {"agree": 1, "disagree": 0}, "mean_difference": -0.105, "mean_absolute_difference_as_percent_of_the_mean_size": 84.0, "mean_absolute_difference_in_changes_between_members_as_percent_of_their_mean_size": 100.0}, "ωB97M-V on a cluster against r²SCAN+rVV10": {"on_each_member's_sign": {"agree": 2, "disagree": 0}, "on_each_pair's_order": {"agree": 1, "disagree": 0}, "mean_difference": 0.14, "mean_absolute_difference_as_percent_of_the_mean_size": 112.0, "mean_absolute_difference_in_changes_between_members_as_percent_of_their_mean_size": 18.2}}}, {"quantity": "the largest rise on the whole way from the reactants to the products, any desorption included, in eV", "methods_and_checks": ["Plane-wave PAW DFT on slabs in the DFT code, with no zero-point terms. A learned potential proposed the structures, r²SCAN+rVV10 converged them, and any other method is a single point on those. This sort of step missed our check against measurements. Against 3 measured activation energies for an H atom to take hydrogen from silicon or diamond, with zero-point terms added and the lowest of our mechanisms for each, r²SCAN+rVV10 was off by 0.15 eV on average (131% of their mean size), and too low in each. Most of that error is diamond's, as silicon has almost no barrier. RPBE has no dispersion term, so can put a state that dispersion binds, as it does a large adsorbed molecule, far too high. The methods' agreement is therefore also counted without it. A value “on a cluster” is a hybrid's on the slab, corrected to the named method on a cluster that is cut from it, and so isn't independent of that hybrid's."], "members": [{"member": "Ge, at a surface Ge atom", "r²SCAN+rVV10": 0.18, "CCSD(T) on a cluster": 0.29, "HSE06-D3(BJ)": 0.23, "rev-vdW-DF2": 0.15, "RPBE": 0.24, "ωB97M-V on a cluster": 0.33}, {"member": "Si, at a surface Si atom", "note": "Its own record lists a doubt.", "r²SCAN+rVV10": 0.15, "CCSD(T) on a cluster": 0.2, "HSE06-D3(BJ)": 0.25, "rev-vdW-DF2": 0.17, "RPBE": 0.16, "ωB97M-V on a cluster": 0.21}], "agreement": {"margin": 0.03, "all methods but CCSD(T) on a cluster and RPBE and ωB97M-V on a cluster": {"on_each_member's_sign": {"agree": 2, "disagree": 0}, "on_each_pair's_order": {"agree": 0, "disagree": 0, "too_close_to_tell": 1}}, "all methods": {"on_each_member's_sign": {"agree": 2, "disagree": 0}, "on_each_pair's_order": {"agree": 0, "disagree": 0, "too_close_to_tell": 1}}, "HSE06-D3(BJ) against r²SCAN+rVV10": {"on_each_member's_sign": {"agree": 2, "disagree": 0}, "on_each_pair's_order": {"agree": 0, "disagree": 0, "too_close_to_tell": 1}, "mean_difference": 0.075, "mean_absolute_difference_as_percent_of_the_mean_size": 45.5, "mean_absolute_difference_in_changes_between_members_as_percent_of_their_mean_size": null}, "rev-vdW-DF2 against r²SCAN+rVV10": {"on_each_member's_sign": {"agree": 2, "disagree": 0}, "on_each_pair's_order": {"agree": 0, "disagree": 0, "too_close_to_tell": 1}, "mean_difference": -0.005, "mean_absolute_difference_as_percent_of_the_mean_size": 15.2, "mean_absolute_difference_in_changes_between_members_as_percent_of_their_mean_size": null}, "CCSD(T) on a cluster against r²SCAN+rVV10": {"on_each_member's_sign": {"agree": 2, "disagree": 0}, "on_each_pair's_order": {"agree": 0, "disagree": 0, "too_close_to_tell": 1}, "mean_difference": 0.08, "mean_absolute_difference_as_percent_of_the_mean_size": 48.5, "mean_absolute_difference_in_changes_between_members_as_percent_of_their_mean_size": null}, "RPBE against r²SCAN+rVV10": {"on_each_member's_sign": {"agree": 2, "disagree": 0}, "on_each_pair's_order": {"agree": 0, "disagree": 0, "too_close_to_tell": 1}, "mean_difference": 0.035, "mean_absolute_difference_as_percent_of_the_mean_size": 21.2, "mean_absolute_difference_in_changes_between_members_as_percent_of_their_mean_size": null}, "ωB97M-V on a cluster against r²SCAN+rVV10": {"on_each_member's_sign": {"agree": 2, "disagree": 0}, "on_each_pair's_order": {"agree": 0, "disagree": 0, "too_close_to_tell": 1}, "mean_difference": 0.105, "mean_absolute_difference_as_percent_of_the_mean_size": 63.6, "mean_absolute_difference_in_changes_between_members_as_percent_of_their_mean_size": null}}}, {"quantity": "the saddle's energy from the gas, in eV", "methods_and_checks": ["Plane-wave PAW DFT on slabs in the DFT code, with no zero-point terms. A learned potential proposed the structures, r²SCAN+rVV10 converged them, and any other method is a single point on those. This sort of step missed our check against measurements. Against 3 measured activation energies for an H atom to take hydrogen from silicon or diamond, with zero-point terms added and the lowest of our mechanisms for each, r²SCAN+rVV10 was off by 0.15 eV on average (131% of their mean size), and too low in each. Most of that error is diamond's, as silicon has almost no barrier. RPBE has no dispersion term, so can put a state that dispersion binds, as it does a large adsorbed molecule, far too high. The methods' agreement is therefore also counted without it. A value “on a cluster” is a hybrid's on the slab, corrected to the named method on a cluster that is cut from it, and so isn't independent of that hybrid's."], "members": [{"member": "Ge, at a surface Ge atom", "r²SCAN+rVV10": 0.02, "CCSD(T) on a cluster": 0.07, "HSE06-D3(BJ)": -0.05, "rev-vdW-DF2": -0.01, "RPBE": 0.24, "ωB97M-V on a cluster": 0.09}, {"member": "Si, at a surface Si atom", "note": "Its own record lists a doubt.", "r²SCAN+rVV10": -0.12, "CCSD(T) on a cluster": -0.07, "HSE06-D3(BJ)": -0.22, "rev-vdW-DF2": -0.18, "RPBE": 0.07, "ωB97M-V on a cluster": -0.08}], "agreement": {"margin": 0.03, "all methods but CCSD(T) on a cluster and RPBE and ωB97M-V on a cluster": {"on_each_member's_sign": {"agree": 1, "disagree": 0, "too_close_to_tell": 1}, "on_each_pair's_order": {"agree": 1, "disagree": 0}}, "all methods": {"on_each_member's_sign": {"agree": 0, "disagree": 2}, "on_each_pair's_order": {"agree": 1, "disagree": 0}}, "HSE06-D3(BJ) against r²SCAN+rVV10": {"on_each_member's_sign": {"agree": 1, "disagree": 0, "too_close_to_tell": 1}, "on_each_pair's_order": {"agree": 1, "disagree": 0}, "mean_difference": -0.085, "mean_absolute_difference_as_percent_of_the_mean_size": 121.4, "mean_absolute_difference_in_changes_between_members_as_percent_of_their_mean_size": 21.4}, "rev-vdW-DF2 against r²SCAN+rVV10": {"on_each_member's_sign": {"agree": 1, "disagree": 0, "too_close_to_tell": 1}, "on_each_pair's_order": {"agree": 1, "disagree": 0}, "mean_difference": -0.045, "mean_absolute_difference_as_percent_of_the_mean_size": 64.3, "mean_absolute_difference_in_changes_between_members_as_percent_of_their_mean_size": 21.4}, "CCSD(T) on a cluster against r²SCAN+rVV10": {"on_each_member's_sign": {"agree": 1, "disagree": 0, "too_close_to_tell": 1}, "on_each_pair's_order": {"agree": 1, "disagree": 0}, "mean_difference": 0.05, "mean_absolute_difference_as_percent_of_the_mean_size": 71.4, "mean_absolute_difference_in_changes_between_members_as_percent_of_their_mean_size": 0.0}, "RPBE against r²SCAN+rVV10": {"on_each_member's_sign": {"agree": 0, "disagree": 1, "too_close_to_tell": 1}, "on_each_pair's_order": {"agree": 1, "disagree": 0}, "mean_difference": 0.205, "mean_absolute_difference_as_percent_of_the_mean_size": 292.9, "mean_absolute_difference_in_changes_between_members_as_percent_of_their_mean_size": 21.4}, "ωB97M-V on a cluster against r²SCAN+rVV10": {"on_each_member's_sign": {"agree": 1, "disagree": 0, "too_close_to_tell": 1}, "on_each_pair's_order": {"agree": 1, "disagree": 0}, "mean_difference": 0.055, "mean_absolute_difference_as_percent_of_the_mean_size": 78.6, "mean_absolute_difference_in_changes_between_members_as_percent_of_their_mean_size": 21.4}}}, {"quantity": "the adsorption energy, in eV", "methods_and_checks": ["Plane-wave PAW DFT on slabs in the DFT code, with no zero-point terms. A learned potential proposed the structures, r²SCAN+rVV10 converged them, and any other method is a single point on those. This sort of step missed our check against measurements. Against 3 measured activation energies for an H atom to take hydrogen from silicon or diamond, with zero-point terms added and the lowest of our mechanisms for each, r²SCAN+rVV10 was off by 0.15 eV on average (131% of their mean size), and too low in each. Most of that error is diamond's, as silicon has almost no barrier. RPBE has no dispersion term, so can put a state that dispersion binds, as it does a large adsorbed molecule, far too high. The methods' agreement is therefore also counted without it. A value “on a cluster” is a hybrid's on the slab, corrected to the named method on a cluster that is cut from it, and so isn't independent of that hybrid's."], "members": [{"member": "Ge, at a surface Ge atom", "r²SCAN+rVV10": -0.16, "CCSD(T) on a cluster": -0.22, "HSE06-D3(BJ)": -0.27, "rev-vdW-DF2": -0.16, "RPBE": 0.11, "ωB97M-V on a cluster": -0.23}, {"member": "Si, at a surface Si atom", "note": "Its own record lists a doubt.", "r²SCAN+rVV10": -0.19, "CCSD(T) on a cluster": -0.26, "HSE06-D3(BJ)": -0.32, "rev-vdW-DF2": -0.21, "RPBE": 0.16, "ωB97M-V on a cluster": -0.28}], "agreement": {"margin": 0.03, "all methods but CCSD(T) on a cluster and RPBE and ωB97M-V on a cluster": {"on_each_member's_sign": {"agree": 2, "disagree": 0}, "on_each_pair's_order": {"agree": 0, "disagree": 0, "too_close_to_tell": 1}}, "all methods": {"on_each_member's_sign": {"agree": 0, "disagree": 2}, "on_each_pair's_order": {"agree": 0, "disagree": 1}}, "HSE06-D3(BJ) against r²SCAN+rVV10": {"on_each_member's_sign": {"agree": 2, "disagree": 0}, "on_each_pair's_order": {"agree": 0, "disagree": 0, "too_close_to_tell": 1}, "mean_difference": -0.12, "mean_absolute_difference_as_percent_of_the_mean_size": 68.6, "mean_absolute_difference_in_changes_between_members_as_percent_of_their_mean_size": null}, "rev-vdW-DF2 against r²SCAN+rVV10": {"on_each_member's_sign": {"agree": 2, "disagree": 0}, "on_each_pair's_order": {"agree": 0, "disagree": 0, "too_close_to_tell": 1}, "mean_difference": -0.01, "mean_absolute_difference_as_percent_of_the_mean_size": 5.7, "mean_absolute_difference_in_changes_between_members_as_percent_of_their_mean_size": null}, "CCSD(T) on a cluster against r²SCAN+rVV10": {"on_each_member's_sign": {"agree": 2, "disagree": 0}, "on_each_pair's_order": {"agree": 0, "disagree": 0, "too_close_to_tell": 1}, "mean_difference": -0.065, "mean_absolute_difference_as_percent_of_the_mean_size": 37.1, "mean_absolute_difference_in_changes_between_members_as_percent_of_their_mean_size": null}, "RPBE against r²SCAN+rVV10": {"on_each_member's_sign": {"agree": 0, "disagree": 2}, "on_each_pair's_order": {"agree": 0, "disagree": 0, "too_close_to_tell": 1}, "mean_difference": 0.31, "mean_absolute_difference_as_percent_of_the_mean_size": 177.1, "mean_absolute_difference_in_changes_between_members_as_percent_of_their_mean_size": null}, "ωB97M-V on a cluster against r²SCAN+rVV10": {"on_each_member's_sign": {"agree": 2, "disagree": 0}, "on_each_pair's_order": {"agree": 0, "disagree": 0, "too_close_to_tell": 1}, "mean_difference": -0.08, "mean_absolute_difference_as_percent_of_the_mean_size": 45.7, "mean_absolute_difference_in_changes_between_members_as_percent_of_their_mean_size": null}}}, {"quantity": "the reaction energy, in eV", "methods_and_checks": ["Plane-wave PAW DFT on slabs in the DFT code, with no zero-point terms. A learned potential proposed the structures, r²SCAN+rVV10 converged them, and any other method is a single point on those. This sort of step missed our check against measurements. Against 3 measured activation energies for an H atom to take hydrogen from silicon or diamond, with zero-point terms added and the lowest of our mechanisms for each, r²SCAN+rVV10 was off by 0.15 eV on average (131% of their mean size), and too low in each. Most of that error is diamond's, as silicon has almost no barrier. RPBE has no dispersion term, so can put a state that dispersion binds, as it does a large adsorbed molecule, far too high. The methods' agreement is therefore also counted without it. A value “on a cluster” is a hybrid's on the slab, corrected to the named method on a cluster that is cut from it, and so isn't independent of that hybrid's."], "members": [{"member": "Ge, at a surface Ge atom", "r²SCAN+rVV10": -0.58, "CCSD(T) on a cluster": -0.58, "HSE06-D3(BJ)": -0.58, "rev-vdW-DF2": -0.68, "RPBE": -0.66, "ωB97M-V on a cluster": -0.58}, {"member": "Si, at a surface Si atom", "note": "Its own record lists a doubt.", "r²SCAN+rVV10": -0.26, "CCSD(T) on a cluster": -0.27, "HSE06-D3(BJ)": -0.29, "rev-vdW-DF2": -0.26, "RPBE": -0.26, "ωB97M-V on a cluster": -0.2}], "agreement": {"margin": 0.03, "all methods but CCSD(T) on a cluster and RPBE and ωB97M-V on a cluster": {"on_each_member's_sign": {"agree": 2, "disagree": 0}, "on_each_pair's_order": {"agree": 1, "disagree": 0}}, "all methods": {"on_each_member's_sign": {"agree": 2, "disagree": 0}, "on_each_pair's_order": {"agree": 1, "disagree": 0}}, "HSE06-D3(BJ) against r²SCAN+rVV10": {"on_each_member's_sign": {"agree": 2, "disagree": 0}, "on_each_pair's_order": {"agree": 1, "disagree": 0}, "mean_difference": -0.015, "mean_absolute_difference_as_percent_of_the_mean_size": 3.6, "mean_absolute_difference_in_changes_between_members_as_percent_of_their_mean_size": 9.4}, "rev-vdW-DF2 against r²SCAN+rVV10": {"on_each_member's_sign": {"agree": 2, "disagree": 0}, "on_each_pair's_order": {"agree": 1, "disagree": 0}, "mean_difference": -0.05, "mean_absolute_difference_as_percent_of_the_mean_size": 11.9, "mean_absolute_difference_in_changes_between_members_as_percent_of_their_mean_size": 31.3}, "CCSD(T) on a cluster against r²SCAN+rVV10": {"on_each_member's_sign": {"agree": 2, "disagree": 0}, "on_each_pair's_order": {"agree": 1, "disagree": 0}, "mean_difference": -0.005, "mean_absolute_difference_as_percent_of_the_mean_size": 1.2, "mean_absolute_difference_in_changes_between_members_as_percent_of_their_mean_size": 3.1}, "RPBE against r²SCAN+rVV10": {"on_each_member's_sign": {"agree": 2, "disagree": 0}, "on_each_pair's_order": {"agree": 1, "disagree": 0}, "mean_difference": -0.04, "mean_absolute_difference_as_percent_of_the_mean_size": 9.5, "mean_absolute_difference_in_changes_between_members_as_percent_of_their_mean_size": 25.0}, "ωB97M-V on a cluster against r²SCAN+rVV10": {"on_each_member's_sign": {"agree": 2, "disagree": 0}, "on_each_pair's_order": {"agree": 1, "disagree": 0}, "mean_difference": 0.03, "mean_absolute_difference_as_percent_of_the_mean_size": 7.1, "mean_absolute_difference_in_changes_between_members_as_percent_of_their_mean_size": 18.8}}}]}